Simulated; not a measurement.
{"material": "Pm-3m YZn(111) on R-3m Sb(0001)", "family": "joints between two conductors", "design": {"substrate": "Sb", "film": "YZn", "fit": 1}, "method": "One abrupt interface between two stoichiometric slabs in vacuum, at 0 K, with the film strained to the substrate. Indices are on the axes of each space group's standard setting. Each crystal was relaxed beforehand in r²SCAN+rVV10 in VASP. The learned potential PET-MAD ranked its faces and endings, and with D3 chose the arrangement, and but for magnetic metals and some other magnets set the film's thinning and inner displacements and each slab's far face, which DFT holds as they are. r²SCAN+rVV10 in our DFT code (PAW, 480 eV, dipole correction) relaxed up to 6 Å on each side of the interface, and the same atoms of each slab alone, for up to three pairs of endings. The values are those of the pair with the highest work of separation less the cost of its two cuts, which is the potential's less what the bare slabs gain in DFT.", "check_against_measurements": {"summary": "The works were compared with published values for 30 pairs. The 6 pairs of solid elements, whose values rest on estimated surface energies, were 0.27 J/m² off (root mean square), but the 24 of a metal on a carbide, nitride or boride, mostly measured as liquid drops and then raised by 28% (the median by which the solid metals' calculated surface energies exceed their liquids' measured surface tensions), were 1.3 J/m² too high on average, and their differences hardly beat predicting none (1.15 against 1.26 J/m²). The work functions of 41 faces, nearly all of elements, were 0.31 eV off, and 0.11 eV too low on average. Works between other compounds, and the distance, are unchecked. About a fifth of the library was added after this comparison: most of its magnets, ordered alloys and semimetals, every crystal of over 24 atoms, and those with Pr, Nd or a noble gas.", "properties": {"work of separation": {"bar": "missed, with an error in a change of 1.18 J/m², against a bar of 0.45 and 1.44 for predicting no change", "least_change_taken_as_resolved": "1.45 J/m²"}, "contact potential": {"bar": "missed, with an error in a change of 0.41 eV, against a bar of 0.30 and 0.82 for predicting no change", "least_change_taken_as_resolved": "0.45 eV"}}}, "warnings": ["Nothing tests how far the two crystals would react in time, or whether this interface could be grown. Other faces, endings or oxygen contents can give very different values."], "caution": "Some of these results are doubtful; see the notes after them.", "substrate": {"formula": "Sb", "space_group": "R-3m", "lattice_lengths_A": [4.33, 4.33, 11.337], "face": "(0001)", "cells_in_the_ending": 1, "outer_planes_before_relaxing": "Sb, Sb at 1.5 Å", "bare_work_function_eV": 4.26}, "film": {"formula": "YZn", "space_group": "Pm-3m", "lattice_lengths_A": [3.553, 3.553, 3.553], "face": "(111)", "cells_in_the_ending": 1, "outer_planes_before_relaxing": "Y, Zn at 1.0 Å, Y at 2.1 Å", "on_the_relaxed_bare_face": "each element's outermost atom lies at a depth of 0.0 Å for Y and 0.9 Å for Zn", "note": "The lattice lengths are the unstrained crystal's, and the bare levels the strained film's.", "bare_work_function_eV": 2.55}, "fit": "3 cells of YZn(111) on 4 of Sb(0001), with [11-2] along [1-210], in 64.9 Å² and 68 atoms; the film is strained by −0.5% and −0.5% in the plane and +0.5% along its normal", "values": {"work_of_separation_J_per_m2": 2.16, "shortest_distance_across_A": 2.85, "contact_potential_eV": -1.71}, "standard_errors": {}, "definitions": {"work_of_separation_J_per_m2": "The energy to part the interface into two relaxed slabs, with the film still strained.", "shortest_distance_across_A": "The shortest distance between an atom of the substrate and one of the film.", "contact_potential_eV": "The film's work function less the substrate's, on the bare faces that join."}, "search": ["the learned potential PET-MAD, with D3's dispersion, relaxed 32 placings of 2 pairs of endings, and has a work of separation of 2.21 J/m² for this one", "Sb ends, before relaxing and in one cell of its face, in Sb, Sb at 1.5 Å", "YZn ends, before relaxing and in one cell of its face, in Y, Zn at 1.0 Å, Y at 2.1 Å"], "other_endings": ["in the same DFT with YZn ending in Zn, Y at 1.0 Å, Zn at 2.1 Å, which ranks 0.62 J/m² behind: contact potential −0.59 eV and work of separation 1.53 J/m², with a bare work function of 3.67 eV for YZn and Zn–Sb nearest across (its joined cell's furthest atom, of Sb, moved 2.65 Å; less sure, for a rearranged joined cell, the start of a reaction or of mixing and a slab that may have changed form)"], "bonding": "shortest distance across 2.85 Å (Zn–Sb, the film's atom first); contacts within 1.17 times their covalent radii and 0.7 Å of both atoms' shortest: Zn–Sb 3.1 per nm² at 2.85–2.99 Å, Y–Sb 29.3 per nm² at 2.96–3.52 Å", "structure": {"cell_A": [[8.659, 0.0, 0.0], [-4.33, 7.499, 0.0], [0.0, 0.0, 40.32]], "symbols": "Sb Sb Sb Sb Sb Sb Sb Sb Sb Sb Sb Sb Sb Sb Sb Sb Sb Sb Sb Sb Sb Sb Sb Sb Sb Sb Sb Sb Sb Sb Sb Sb Zn Y Zn Y Zn Y Zn Y Zn Y Zn Y Zn Y Zn Y Zn Y Zn Y Zn Y Zn Y Zn Y Zn Y Zn Y Zn Y Zn Y Zn Y", "substrate_atoms": 32, "positions_from_the_learned_potential_A": [[0.0, 0.01, 7.3], [2.17, 1.25, 8.8], [0.0, 2.5, 11.12], [2.16, 3.75, 12.61], [2.16, 1.25, 14.87], [-0.0, 2.5, 16.33], [8.48, 0.06, 18.65], [2.05, 0.18, 20.98], [-2.16, 3.75, 7.3], [0.0, 5.0, 8.8], [-2.16, 6.25, 11.12], [-0.0, 7.5, 12.61], [0.0, 5.0, 14.87], [-2.2, 6.28, 16.4], [-1.75, 3.7, 18.71], [1.06, 5.04, 21.23], [4.33, 0.01, 7.3], [6.5, 1.25, 8.8], [4.33, 2.5, 11.12], [6.49, 3.75, 12.61], [6.49, 1.25, 14.87], [4.26, 2.52, 16.4], [-0.4, 6.2, 19.0], [5.92, 1.72, 21.18], [2.17, 3.75, 7.3], [4.33, 5.0, 8.8], [2.17, 6.25, 11.12], [4.33, 7.5, 12.61], [4.33, 5.0, 14.87], [2.21, 6.27, 16.45], [2.31, 3.29, 18.65], [4.43, 4.89, 19.53], [5.88, 2.33, 33.02], [4.44, 4.83, 32.37], [-1.34, 4.83, 31.44], [5.88, 2.33, 30.27], [4.44, 4.83, 29.27], [-1.34, 4.83, 28.25], [5.88, 2.33, 27.24], [4.44, 4.84, 26.35], [-1.5, 4.78, 25.05], [5.88, 2.17, 24.22], [4.4, 4.86, 23.59], [-1.91, 4.69, 21.79], [1.55, 4.83, 33.02], [0.11, 7.33, 32.37], [2.99, 7.33, 31.44], [1.55, 4.83, 30.27], [0.11, 7.33, 29.27], [2.99, 7.33, 28.25], [1.54, 4.82, 27.24], [0.1, 7.33, 26.24], [3.14, 7.22, 25.0], [1.38, 4.89, 24.22], [0.17, 7.35, 22.93], [3.41, 6.96, 21.72], [-2.78, 7.33, 33.02], [0.11, 2.33, 32.37], [2.99, 2.33, 31.44], [-2.78, 7.33, 30.27], [0.11, 2.33, 29.27], [2.99, 2.33, 28.25], [-2.78, 7.34, 27.2], [0.1, 2.31, 26.21], [3.02, 2.5, 25.05], [-2.61, 7.45, 24.11], [0.08, 2.31, 23.16], [3.19, 2.85, 21.69]], "relaxed_positions_A": [[0.0, 0.01, 7.3], [2.17, 1.25, 8.8], [0.0, 2.5, 11.12], [2.16, 3.75, 12.61], [2.16, 1.25, 14.87], [-0.0, 2.51, 16.34], [8.48, 0.09, 18.77], [2.05, 0.14, 20.95], [-2.16, 3.75, 7.3], [0.0, 5.0, 8.8], [-2.16, 6.25, 11.12], [0.0, 7.5, 12.61], [0.0, 5.0, 14.87], [-2.2, 6.26, 16.41], [-1.78, 3.76, 18.68], [1.02, 5.05, 21.24], [4.33, 0.01, 7.3], [6.5, 1.25, 8.8], [4.33, 2.5, 11.12], [6.49, 3.75, 12.61], [6.49, 1.25, 14.87], [4.27, 2.52, 16.42], [-0.36, 6.25, 19.01], [5.84, 1.68, 21.2], [2.17, 3.75, 7.3], [4.33, 5.0, 8.8], [2.17, 6.25, 11.12], [4.33, 7.5, 12.61], [4.33, 5.0, 14.87], [2.18, 6.27, 16.44], [2.26, 3.29, 18.67], [4.37, 4.9, 19.54], [5.86, 2.32, 33.01], [4.42, 4.82, 32.36], [-1.36, 4.82, 31.42], [5.86, 2.32, 30.25], [4.42, 4.83, 29.26], [-1.36, 4.82, 28.23], [5.87, 2.37, 27.22], [4.4, 4.84, 26.33], [-1.54, 4.73, 25.1], [5.86, 2.17, 24.22], [4.39, 4.82, 23.58], [-1.93, 4.64, 21.72], [1.53, 4.82, 33.01], [0.09, 7.32, 32.36], [2.97, 7.32, 31.42], [1.53, 4.82, 30.25], [0.09, 7.33, 29.26], [2.97, 7.32, 28.23], [1.53, 4.79, 27.23], [0.09, 7.3, 26.24], [3.14, 7.22, 25.02], [1.34, 4.88, 24.21], [0.18, 7.36, 22.95], [3.38, 6.95, 21.77], [-2.8, 7.32, 33.01], [0.09, 2.32, 32.36], [2.97, 2.32, 31.42], [-2.8, 7.32, 30.25], [0.09, 2.33, 29.26], [2.97, 2.33, 28.23], [-2.83, 7.32, 27.19], [0.08, 2.3, 26.2], [2.98, 2.49, 25.06], [-2.61, 7.4, 24.08], [0.05, 2.27, 23.2], [3.13, 2.84, 21.7]], "largest_force_eV_per_A": 0.015}, "notes_on_the_results": {"warnings": ["Sb has few states at its Fermi level, which its faces, strain or doping can therefore move, and it's calculated without spin–orbit coupling.", "The joined cell has rearranged, moving an atom of Sb in Sb by 1.5 Å, and another search could end elsewhere.", "The crystals have begun to react or mix, and the values include that. These atoms have lost at least half of their shortest bonds to their own crystal, and are bonded to the other: 1 Sb of Sb (from Sb to Zn)."]}, "run_times": ["structure search with the learned potential PET-MAD and D3 (68 atoms): 185 s on 16 vCPUs (AMD EPYC).", "r²SCAN+rVV10 relaxation of a slab in our DFT code, 5 runs (32 to 68 atoms): 36 to 125 s each on 16 vCPUs (AMD EPYC, Intel Xeon).", "r²SCAN+rVV10 single point of a slab in our DFT code, 2 runs (68 atoms): 118 to 132 s each on 60 vCPUs (AMD EPYC).", "r²SCAN+rVV10 single point of a slab in our DFT code, 3 runs (32 to 36 atoms): 76 to 103 s each on 16 vCPUs (AMD EPYC)."]}